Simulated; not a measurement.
{"formula": "CrIrSbO6", "space_group": "P4_2nm", "property": "Mössbauer parameters", "of": {"nucleus": "193Ir"}, "method": {"name": "r²SCAN", "program": "dft", "known_error": "These runs use the DFT code's usual PAW data, as the ground state did."}, "notes": ["The hyperfine field rests on the calculated magnetic order, leaves out its orbital and dipolar parts, which can be as large, and isn't given as a value. It has hardly been tested at this nucleus, and may be several times off.", "Spin–orbit coupling is left out, which can move the gradients at and beside Ir and Sb. In our tests it moved some heavy elements' by next to nothing, and Bi's in Bi₂Se₃ by over half.", "The gradients are those of the magnetic state, whose order, uneven filling of the orbitals or slight distortion can give a site a gradient or an asymmetry that the structure's symmetry forbids.", "The gradient at Ir depends on how its open d shell is filled, which spin–orbit coupling, left out here, can change. In our tests on four salts of Fe with nearly degenerate d orbitals, the splittings were mostly 1.6 to 3 times too large.", "The remaining notes are on the crystal's structure and ground state.", "The magnetic orders were compared without spin–orbit coupling, which is strong on Ir, and can change which is lowest.", "r²SCAN+U can choose the wrong magnetic order, or give one to a crystal that really has none."], "caution": "The crystal's structure or ground state is in some doubt; see the notes after the results.", "structure": {"cell": {"a": 4.565, "c": 9.314}, "sites": [["Cr", "2a", 0, 0, 0], ["Ir", "2a", 0, 0, 0.3341], ["Sb", "2a", 0, 0, 0.6671], ["O", "4c", 0.1926, 0.1926, 0.1642], ["O", "4c", 0.1951, 0.1951, 0.5014], ["O", "4c", 0.1948, 0.1948, 0.8353]], "relaxed_in": "r²SCAN+U (U = 1 eV on Cr)", "starting_structure": "a calculated one from the Alexandria database"}, "values": {"sites": {"Ir": {"isomer_shift_mm_per_s": -1.11, "quadrupole_splitting_mm_per_s": -4.37, "Vzz_1e21_V_per_m2": -26.3, "asymmetry": 0.69, "Vzz_axis": "along c", "contact_hyperfine_field_T": null}}}, "ground_state": {"method": "r²SCAN+U", "program": "dft", "energy_above_hull_meV_per_atom": 35, "magnetic_order": "ferrimagnetic"}, "notes_on_the_results": {"notes": ["The parameters are for atoms at rest. Velocities are for the γ ray of 73 keV. They are calculated without the U, on the structure and in the magnetic order that r²SCAN+U gave. The splitting has the sign of eQVzz, for the ground level's tabulated quadrupole moment Q of +751 mb (Stone, IAEA, INDC(NDS)-0833, 2021).", "At Ir the calculation gives a contact hyperfine field of +39.3 T, counted as positive along the crystal's net spin moment.", "By Löwdin's projections in the DFT code, Ir's d orbitals hold 7.00 electrons, and dxy + dx²−y² − (dxz + dyz)/2 − dz² is −0.22, with z along the axis of Vzz. These counts move charge from anions to cations, so they compare only between sites with like neighbours, and to about 0.03 electron. A positive imbalance makes Vzz more positive, but uneven p orbitals, which aren't counted, often outweigh it.", "The isomer shift is against Ir metal, from the density at the nucleus by a straight line that is fitted to the measured shifts of 7 sites. So few sites make the known error itself unsure, and five of them are complex ions, which we calculated in salts of our own choice.", "The remaining notes are on the crystal's structure and ground state.", "The electrons with a U may settle in several states, and this is the lowest that a search found in this cell.", "The crystal has moments on Ir, which has no U, and in our tests on such compounds the gap in r²SCAN+U was typically a third of HSE06's.", "We don't give the band gap with spin–orbit coupling, which is in doubt."]}, "run_times": {"this_property": ["r²SCAN single point with electric field gradients (18 atoms, 192 k-points, spin-polarised): 2.4 min on 4 vCPUs (Intel Xeon).", "r²SCAN single point, 3 runs (18 atoms, spin-polarised): from 24 s (75 k-points) to 2.7 min (192 k-points) on 4 vCPUs (Intel Xeon), summing to 5.7 min.", "Together these used 32 vCPU-minutes."]}}